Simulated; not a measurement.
{"step": "TiCpCl3* + AlCl2* → TiCpCl2* + AlCl3*", "abbreviations": {"Cp": "cyclopentadienyl, C5H5"}, "face": "γ-TiAl(110)", "about": "Part of a network of reactions for the thermal atomic layer deposition of TiAl on itself. The slab was cut from the crystal at rev-vdW-DF2's lattice (a = 2.808, c = 4.064 Å), and is 8.4 Å thick, with its lowest 57% of atoms held and Al outermost. Its indices are those of the usual four-atom cell, whose a is √2 times that one. In rev-vdW-DF2 it had the lowest surface energy, by only 1 to 3%, of 8 endings of 5 low-index faces that aren't polar, each in its smallest cell, at chemical potentials midway between those of the film's equilibria with its two neighbouring solids. In rev-vdW-DF2's tests of this slab with Cl, CO and an adatom, a finer k-mesh than the energies' moved an energy of adsorption by up to 0.02 eV (1.3%), a wider cell (where the site was the same) by 0.02 eV (1.4%), and more held layers by 0.09 eV (6.0%), where the percentages are of those energies' mean size. The film is taken to be this form of the crystal, though it may grow in another, or be amorphous. The clean slab has no moment in rev-vdW-DF2, but r²SCAN+rVV10 has a magnetic state that is 5 meV an atom lower, which isn't used.", "method": "Plane-wave PAW DFT in our DFT code. rev-vdW-DF2 made the structures and vibrations, from starts that learned potentials proposed, and r²SCAN+rVV10, optB88-vdW and RPBE are single points on those structures. optB88-vdW is close kin to rev-vdW-DF2, so their agreement shows little, and RPBE has no dispersion, so it binds large fragments too weakly. A star marks what is adsorbed. Each fragment is alone in its cell on a clean face, where a film that grows is crowded and rough. Energies are electronic, with no zero-point energy unless they say so. The slab is Al64Ti48, with its lowest 64 atoms held, in a cell of 1.83 nm² by 27.5 Å, with a dipole correction. Its k-mesh is 2×2 shifted for structures and 2×2 shifted for energies, which are extrapolated from a Gaussian smearing of 0.2 eV. Each energy had a search for lower electronic states. rev-vdW-DF2's also tested for a magnet, and the other methods have spin only where it found one. Wavenumbers are with the slab held still, so by the reduced mass the stretch of a bond to one of its atoms is too low, by up to about half where that atom is much the lighter. Reactants and products are each at their lowest found, and apart, from runs that aren't among those timed here. For a metal complex that any cycle doses, a whole silane, H2, O2, O3 and N2O, that is only among the forms in which it lands from the gas. Atoms count as bonded within 1.22 times the sum of their covalent radii plus 0.1 Å, and hollows of different stacking aren't told apart.", "search": "The learned potential PET-MAD began 18 scans and 40 guesses with the bonds half made, and refined the lowest, which it also tried at 24 other places. Another learned potential climbed from 32 copies of the lowest tops. DFT tried 2 of the lowest paths, and a lower one may exist. Moves between sites and conformers are taken to be faster than the step. One calculator jumped between all these structures, which is the likely cause of any warning on its trajectory's energy.", "known_errors": ["Against 15 barriers of small molecules on Ru, Rh, Ir and NiAl, derived from measurements (three are those of functionals that match molecular beams, one of them RPBE), the mean absolute error was 0.41 eV (46% of the mean size) in rev-vdW-DF2, 0.50 (55%) in r²SCAN+rVV10, 0.35 (39%) in optB88-vdW and 0.16 (18%) in RPBE. On average rev-vdW-DF2 put the 7 from the gas 0.56 eV (77%) too low, the 5 splittings on the surface 0.29 eV (31%) too low and the 3 recombinations 0.28 eV (22%) too high. In rev-vdW-DF2, 29 differences between them of over 0.2 eV (0.87 on average) were 58% off, and 86% had the right sign. So rev-vdW-DF2 missed our pass mark (0.2 eV and 25%, with differences under 50% off and 85% right in sign). RPBE met it. Trends between faces are barely tested. No measured case had a halogen, a precursor or a large ligand, or was on Mo or a silicide.", "In all 26 whole reactions that were checked against tabulated enthalpies (of metal halides, carbonyls and RuO₄), all four methods put the way from the gaseous precursor to the film too far uphill, by a mean 1.6 to 1.9 eV a molecule (47% to 57% of the mean size). Their spread doesn't show this error, and how it's shared among the steps is unknown.", "A random 162 steps were searched again on PET-MAD alone, about three times as hard and from another seed. In rev-vdW-DF2 its top was over 0.1 eV lower (about 14% of a typical barrier) in 24, and that much higher in 11. Only 10 of the lower ones were converged saddles that lead to the products, and those were at most 0.5 eV lower.", "As a test of the program alone, VASP made r²SCAN+rVV10 single points on the same structures for 1099 steps of smaller fragments without spin. Its barriers differed from our DFT code's by a mean 0.004 eV (0.6% of their mean size), and by at most 0.03."], "outcome": "The top is a saddle that was converged on DFT's forces, with a negative curvature along its mode. DFT relaxations from its two sides gave the structures before and after it. Those could stop at 0.05 eV/Å, so either may be a shelf and no true minimum. It's the highest point of a path of several stages, not all of which DFT followed.", "top_above_the_reactants_eV": {"rev-vdW-DF2": 0.13, "r²SCAN+rVV10": 0.14, "optB88-vdW": 0.11, "RPBE": 0.33, "range": "0.22 eV, 124% of their mean size (0.03 eV without RPBE)"}, "reaction_energy_eV": {"rev-vdW-DF2": -1.02, "r²SCAN+rVV10": -1.12, "optB88-vdW": -0.93, "RPBE": -0.5, "range": "0.62 eV, 69% of their mean size (0.19 eV without RPBE)", "signs": "agree"}, "rates": {"about": "By transition-state theory, at kT/h over the highest in free energy of the top and the two sides, with no tunnelling, diffusion or count of equivalent paths. Where two fragments meet, a constant is per site, and is to be multiplied by both coverages. The adsorbate's atoms vibrate harmonically on a rigid slab, with imaginary modes and those under 50 cm⁻¹ raised to that, which understates the entropy of what is loosely bound.", "°C": [200, 300, 400], "forward": {"rev-vdW-DF2_zero_point_change_to_the_top_eV": 0.0, "rev-vdW-DF2_prefactor_over_the_top_at_300_°C_per_s": "1.3e+12", "log10_rate_constant_per_s": {"rev-vdW-DF2": [10.8, 11.0, 11.2], "r²SCAN+rVV10": [10.7, 11.0, 11.1], "optB88-vdW": [10.9, 11.1, 11.3], "RPBE": [8.7, 9.3, 9.7], "range": [2.2, 1.8, 1.6], "range_without_RPBE": [0.2, 0.1, 0.2]}}, "backward": {"rev-vdW-DF2_zero_point_change_to_the_top_eV": -0.01, "rev-vdW-DF2_prefactor_over_the_top_at_300_°C_per_s": "4.1e+13", "log10_rate_constant_per_s": {"rev-vdW-DF2": [1.5, 3.6, 5.1], "r²SCAN+rVV10": [0.3, 2.6, 4.3], "optB88-vdW": [2.6, 4.6, 5.9], "RPBE": [4.8, 6.4, 7.5], "range": [4.5, 3.8, 3.2], "range_without_RPBE": [2.3, 2.0, 1.6]}}}, "in_rev-vdW-DF2": {"apart": {"TiCpCl3*": "Cl to 1 Al (×2)", "AlCl2*": "Al to 4 Al and 1 Ti; Cl to 1 Al (×2)", "AlCl3*": "Al to 4 Al and 1 Ti; Cl to 1 Al (×2)", "TiCpCl2*": "Ti to 4 Al and 1 Ti; Cl to 1 Al (×2)"}, "along_the_path": {"before": {"eV_against_the_top_on_the_structures_mesh": -0.26, "parting_Ti1–Cl13_Å": 2.37, "forming_Cl13–Al15_Å": 4.37, "bonded": "Cl to 1 Al (×4); Al to 4 Al and 1 Ti"}, "top": {"eV_against_the_top_on_the_structures_mesh": 0.0, "parting_Ti1–Cl13_Å": 2.34, "forming_Cl13–Al15_Å": 2.95, "bonded": "Cl to 1 Al (×2); Al to 4 Al and 1 Ti"}, "after": {"eV_against_the_top_on_the_structures_mesh": -0.17, "parting_Ti1–Cl13_Å": 2.42, "forming_Cl13–Al15_Å": 2.38, "bonded": "Cl to 1 Al (×4); Al to 4 Al and 1 Ti"}}, "at_the_top": {"bonds_to_the_slab_Å": {"Cl12–Al(s)": [2.46], "Al15–Ti(s)": [2.62], "Al15–Al(s)": [2.83, 2.89, 2.9, 2.94], "Cl17–Al(s)": [2.44]}, "own_bonds_Å": {"Ti1–C2": 2.38, "Ti1–C4": 2.38, "C2–C4": 1.41, "Ti1–C6": 2.32, "C4–C6": 1.43, "Ti1–C8": 2.31, "C6–C8": 1.42, "Ti1–C10": 2.33, "C2–C10": 1.42, "C8–C10": 1.42, "Ti1–Cl12": 2.38, "Ti1–Cl13": 2.34, "Ti1–Cl14": 2.25, "Al15–Cl16": 2.2, "Al15–Cl17": 2.33}, "bader_charge_e": -1.35, "bader_charges_e": {"Ti1": 1.73, "C2": -0.12, "C4": -0.12, "C6": -0.15, "C8": -0.14, "C10": -0.15, "Cl12": -0.75, "Cl13": -0.7, "Cl14": -0.61, "Al15": 1.0, "Cl16": -0.82, "Cl17": -0.87}, "work_function_eV": {"clean": 4.27, "with_it": 4.07}, "d_band_centre_of_the_bonded_atoms_when_clean_eV": 1.13, "moment_of_the_cell_μB": 0.54, "largest_move_of_a_slab_atom_Å": 0.18, "wavenumbers_cm-1": "35i 25 34 39 44 52 57 66 74 83 95 102 115 126 128 144 162 174 184 232 253 280 325 340 356 413 433 593 594 797 804 820 828 829 888 912 1005 1012 1056 1058 1124 1252 1357 1360 1422 1431 3137 3139 3150 3157 3164", "structure_Å": "Ti1 0.00 0.00 3.84; C2 -1.38 0.84 5.59; H3 -2.11 1.61 5.36; C4 -1.61 -0.55 5.50; H5 -2.54 -1.02 5.20; C6 -0.39 -1.22 5.78; H7 -0.23 -2.30 5.76; C8 0.60 -0.23 6.06; H9 1.64 -0.42 6.29; C10 -0.02 1.04 5.92; H11 0.48 2.01 6.02; Cl12 -1.07 -1.72 2.59; Cl13 -0.59 1.96 2.71; Cl14 2.14 -0.21 3.18; Al15 -3.21 2.33 1.38; Cl16 -4.02 1.02 2.95; Cl17 -3.22 4.37 2.51; Al(s) -0.95 -1.81 0.13; Ti(s) -3.16 2.30 -1.24; Al(s) -5.55 1.39 -0.01; Al(s) -3.05 4.86 0.12; Al(s) -3.29 -0.24 -0.03; Al(s) -0.79 3.13 -0.02"}}, "notes": ["TiCpCl3* is taken as it lands from the gas, with no full bond from its Ti to the slab. A form with one may be much lower, and may be the one in which it lands on another face.", "Whatever has over nine atoms other than H is in a wider cell than the rest. Each energy is taken against its own cell's clean slab."], "doubts": ["Some of these results are doubtful; see the notes after them."], "notes_on_the_results": {"doubts": ["TiCpCl3* has a moment, but r²SCAN+rVV10 would make the whole slab a magnet. So that method ran without spin, and its energy includes rev-vdW-DF2's change with spin, of -0.10 eV.", "TiCpCl3* has a moment in RPBE that differs from rev-vdW-DF2's by over 2 μB, so that energy may include the slab's own magnetism.", "TiCpCl2* has a moment, but r²SCAN+rVV10 would make the whole slab a magnet. So that method ran without spin, and its energy includes rev-vdW-DF2's change with spin, of -0.02 eV.", "TiCpCl2* has a moment in RPBE that differs from rev-vdW-DF2's by over 2 μB, so that energy may include the slab's own magnetism.", "The top has a moment, but r²SCAN+rVV10 would make the whole slab a magnet. So that method ran without spin, and its energy includes rev-vdW-DF2's change with spin, of -0.05 eV.", "The top has a moment in RPBE that differs from rev-vdW-DF2's by over 2 μB, so that energy may include the slab's own magnetism.", "The top had the program's warning on its electronic state: unconfirmed state.", "The minimum just before the top, with the reactants side by side, lies 0.13 eV below them apart, so the barrier from there is that much higher."]}, "run_times": ["a search for a fragment's poses with the learned potential PET-MAD (126 atoms): 911 s on 16 vCPUs (AMD EPYC).", "a search for a step's saddles with the learned potential PET-MAD (129 atoms): 3,003 s on 16 vCPUs (AMD EPYC).", "rev-vdW-DF2 search for a saddle and its ends in our DFT code, with the learned potential PET-MAD choosing the steps (129 atoms): 30,529 s on 16 vCPUs (Intel Xeon).", "rev-vdW-DF2 relaxation of a slab in our DFT code (112 atoms): 58 s on 16 vCPUs (AMD EPYC).", "rev-vdW-DF2 single point on a slab in our DFT code, with a search for lower electronic states, 4 runs (112 to 129 atoms): 32 to 735 s each on 16 vCPUs (AMD EPYC).", "r²SCAN+rVV10 single point on a slab in our DFT code, with a search for lower electronic states, 2 runs (112 to 129 atoms): 96 to 295 s each on 16 vCPUs (AMD EPYC, Intel Xeon).", "optB88-vdW single point on a slab in our DFT code, with a search for lower electronic states, 2 runs (112 to 129 atoms): 53 to 2,181 s each on 16 vCPUs (AMD EPYC, Intel Xeon).", "RPBE single point on a slab in our DFT code, with a search for lower electronic states, 2 runs (112 to 129 atoms): 35 to 1,145 s each on 16 vCPUs (AMD EPYC, Intel Xeon).", "searches for saddles and their ends with a learned potential, and not DFT (129 atoms): 40 s on one shared H100.", "rev-vdW-DF2 force constants of an adsorbate by finite differences in our DFT code, 3 runs (129 atoms): 1,430 to 8,516 s each on 16 vCPUs (Intel Xeon)."]}